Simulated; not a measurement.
{"formula": "Ti2Mn3Ge", "space_group": "P6_3/mmc", "property": "orbital make-up of the electronic states", "method": {"name": "r²SCAN, with Löwdin's projections of the states", "program": "our DFT code", "known_error": "In our tests on 61 crystals, our DFT code and VASP agreed within 0.05 eV on a centre and 1 point on a share nine times in ten, but another choice of orbitals often changes a share by 10 to 60% of itself, and typically moves a centre by 0.1 eV, or by 0.3 for an early metal's d and 0.7 for a metal's p."}, "notes": ["Our DFT code projects the states on free atoms' orbitals, made orthogonal by Löwdin's method, and our own script averages over energy, so counts and shares are approximate.", "A shell's centre is the mean energy of the middle 80% of its filled states, over all its element's atoms, and its marks are the means around their 10% and 90% points. Its count includes its share of the bonds, so a formally empty shell has one too.", "Energies are from the Fermi level, and states are counted down to −12 eV, or −17 for Ti 3d, Ge 4s and Ge 4p. A shell may have gaps between its marks, so its centre is a mean and needn't be a level. Weight in a distant band can pull a mark far out, and the centre too.", "Densities of states are of both spins, and are converged to about 5%, except beside narrow peaks and in dips. Those at the Fermi level are averaged over about 0.1 eV, so beside a steep edge they take in its tail.", "The rest of the states lies in shells that aren't named, such as most elements' outer s, or in no orbital, as between the atoms. Most metals' empty p shells aren't projected on, so their neighbours' counts and shares take in part of that weight.", "The remaining notes are on the crystal's structure and ground state.", "r²SCAN can give a metal moments that are too large, or that the real one lacks, and can choose the wrong order."], "caution": "The crystal's structure or ground state is in some doubt; see the notes after the results.", "structure": {"cell": {"a": 4.918, "c": 8.116}, "sites": [["Ti", "4f", "1/3", "2/3", 0.0634], ["Mn", "6h", 0.8271, 0.6542, 0.25], ["Ge", "2a", 0, 0, 0]], "relaxed_in": "r²SCAN", "starting_structure": "a calculated one from the Alexandria database"}, "values": {"filled_shells": {"Ti 3d": {"electrons_per_atom": 2.9, "centre_eV": -1.57, "lower_mark_eV": -4.0, "upper_mark_eV": -0.3}, "Mn 3d": {"electrons_per_atom": 5.8, "centre_eV": -2.55, "lower_mark_eV": -4.1, "upper_mark_eV": -0.7}, "Ge 4s": {"electrons_per_atom": 1.4, "centre_eV": -9.64, "lower_mark_eV": -10.5, "upper_mark_eV": -4.4}, "Ge 4p": {"electrons_per_atom": 3.4, "centre_eV": -3.81, "lower_mark_eV": -5.8, "upper_mark_eV": -1.2}}, "states_at_the_fermi_level_per_eV_per_atom": 0.58, "mean_states_per_eV_per_atom_in_ranges_from_the_fermi_level": {"−1.5 to 0 eV": 0.97, "−0.3 to 0 eV": 0.83, "0 to 0.3 eV": 0.55, "0 to 1.5 eV": 1.05}, "shares_at_the_fermi_level_percent": {"Mn 3d": 42, "Ti 3d": 40, "Ge 4p": 3, "Ge 4s": 1, "the rest": 15}, "states_at_the_fermi_level_per_eV_per_atom_of_its_element": {"Ti 3d": 0.69, "Mn 3d": 0.49, "Ge 4s": 0.019, "Ge 4p": 0.11}}, "ground_state": {"method": "r²SCAN", "program": "our DFT code", "energy_above_hull_meV_per_atom": 59, "magnetic_order": "ferrimagnetic", "kind_of_order_is_decided_in_this_method": false}, "notes_on_the_results": {"notes": ["Within 1.5 eV of the Fermi level the density of states, per eV and atom and averaged over about 0.1 eV, is highest (1.50) at +0.80 eV. Within 1.5 eV of the Fermi level it is lowest (0.55) at +0.10 eV.", "The remaining notes are on the crystal's structure and ground state.", "The magnetic order is undecided, since the runs disagree on how the lowest states rank.", "In its magnetic order, a distortion strains the crystal by up to 2.0% and shifts atoms by up to 0.04 Å, which is averaged out in the structure that is given."]}, "run_times": {"this_property": ["Our DFT code, r²SCAN single point with density of states (12 atoms, 320 k-points, 1,800-point k-mesh for the density of states, spin-polarised): 98 s on 16 vCPUs (AMD EPYC)."]}}